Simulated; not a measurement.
{"formula": "Sr2CaTe3", "space_group": "P-3m1", "property": "electronic permittivity and Born charges", "method": {"name": "HSE06 perturbation theory, with the ions held, on the structure from r²SCAN+rVV10", "program": "dft", "known_error": "In our tests of HSE06 on 19 crystals without moments, the electronic permittivity was typically 2% from the measured one, and at worst 35% too low."}, "notes": ["The indices and the reflectance, at normal incidence, hold well below the gap and above the vibrations, and the polarisability is by Clausius and Mossotti's relation. A single permittivity is a mean over directions, and the single index and the reflectance follow from the mean electronic permittivity. The principal indices are listed lowest first, and the birefringence is their spread.", "Tensors have x along a and y in the plane of a and b, and a Born tensor is that of the atom at its site's listed position, with a row for each direction of the field. An element's sites are numbered in the structure's order.", "The structure's stability wasn't tested in HSE06.", "The values leave out spin–orbit coupling.", "The remaining notes are on the crystal's structure and ground state.", "The gap in r²SCAN+rVV10 is typically 20 to 30% too narrow, by our tests.", "With spin–orbit coupling a gap in r²SCAN+rVV10 is usually too narrow, so it needn't be nearer the real one than the gap without."], "caution": "Some of these results are doubtful; see the notes after them.", "structure": {"cell": {"a": 4.637, "c": 11.369}, "sites": [["Sr", "2d", "1/3", "2/3", 0.3283], ["Ca", "1a", 0, 0, 0], ["Te", "1b", 0, 0, 0.5], ["Te", "2d", "1/3", "2/3", 0.8442]], "relaxed_in": "r²SCAN+rVV10", "starting_structure": "a calculated one from the Open Quantum Materials Database"}, "values": {"electronic_permittivity": 5.48, "refractive_index": 2.34, "principal_refractive_indices": [2.34, 2.34, 2.341], "birefringence": 0.001, "reflectance_below_the_gap": 0.161, "electronic_polarisability_Å3_per_formula_unit": 30.3, "electronic_permittivity_tensor": [[5.47, 0, 0], [0, 5.47, 0], [0, 0, 5.48]], "born_charges_e": [{"site": "Sr", "mean": 2.37, "tensor": [[2.33, 0, 0], [0, 2.33, 0], [0, 0, 2.45]]}, {"site": "Ca", "mean": 2.33, "tensor": [[2.42, 0, 0], [0, 2.42, 0], [0, 0, 2.17]]}, {"site": "Te1", "mean": -2.37, "tensor": [[-2.33, 0, 0], [0, -2.33, 0], [0, 0, -2.45]]}, {"site": "Te2", "mean": -2.36, "tensor": [[-2.38, 0, 0], [0, -2.38, 0], [0, 0, -2.31]]}]}, "ground_state": {"method": "r²SCAN+rVV10", "program": "dft", "energy_above_hull_meV_per_atom": 6, "magnetic_order": "none"}, "notes_on_the_results": {"notes": ["Those differ slightly, which adds to the error of any difference between the runs, and can by itself fail a check.", "The field's k-mesh was a little too coarse. So HSE06's response is corrected by two thirds of the change that r²SCAN shows from that mesh to a converged one, since HSE06's electronic permittivity changed by about that share in our tests. Uncorrected, the mean electronic permittivity is 5.41."]}, "run_times": {"this_property": ["HSE06 single point (6 atoms, 36 k-points): 13 s on 16 vCPUs (AMD EPYC).", "HSE06 DFPT permittivity and Born charges with their ground state (6 atoms, 36 k-points): 4.2 min on 16 vCPUs (AMD EPYC).", "r²SCAN DFPT permittivity and Born charges with their ground state (6 atoms, 36 k-points): 45 s on 4 vCPUs (AMD EPYC).", "r²SCAN DFPT permittivity and Born charges with their ground state (6 atoms, 72 k-points, further k-points of its own for the field's response): 29 s on 4 vCPUs (AMD EPYC).", "Together these used 76 vCPU-minutes."]}}